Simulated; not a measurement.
{"formula": "La4NS3Cl3", "space_group": "P6_3mc", "property": "spontaneous polarisation and its reversal", "method": {"name": "r²SCAN, by the Berry phase along a path from a relaxed non-polar structure, at 0 K", "program": "The DFT code, with our own scripts for that structure, the path, the branch and the barrier", "known_error": "In our tests on 22 ferroelectric phases, the polarisation at 0 K was typically 28% from the one measured at finite temperature and usually too high, by half or more in all five with barriers under 5 meV per atom. At worst it was 6.6 times the measured one in SrBi₂Ta₂O₉ and 3.5 times in Sn₂P₂S₆, or 1.9 and 2.3 times other published values, which we took up only after seeing those misses. No measurement tests the barrier or the field."}, "notes": ["The polarisation by this route is the change from the reference, a non-polar structure halfway to the reversed crystal, on the one branch that the Berry phase follows over 7 points of a path from there to the crystal, which are interpolated and not relaxed. It is the charge that this route carries, and one that moves other atoms, or turns whole molecules, can give another size or the opposite sign.", "The reference was relaxed with its symmetry held, and is given with its own axes, origin and order of sites.", "The shifts of the crystal's sites run from the reference to the crystal, and are measured from the mean of the Cl atoms.", "The reference is the top of the path. Another route could be easier.", "Of two far references that were found, DFT was given only the one that a learned potential, PET-OMat, chose after relaxing each itself. No value here is the potential's.", "References were sought only in the crystal's primitive cell. An antipolar order that needs a larger cell wasn't tried, and could lie far lower, even below the crystal.", "The remaining notes are on the crystal's structure and ground state.", "The gap in r²SCAN is typically 20 to 30% too narrow, by our tests."], "caution": "Some of these results are doubtful; see the notes after them.", "values": {"spontaneous_polarisation_μC_per_cm2": null, "switching_barrier_upper_bound_meV_per_atom": 172, "polar_well_depth_upper_bound_meV_per_atom": 172, "ideal_switching_field_upper_bound_MV_per_cm": null, "polarisation_by_this_route_μC_per_cm2": 3.5, "its_components_along_the_axes_μC_per_cm2": {"c": -3.5}, "quanta_between_branches_μC_per_cm2": {"c": 20.7}, "shifts_along_the_polarisation_Å": {"La1": 0.47, "La2": 0.77, "N": 1.57, "S": 0.55, "Cl": 0.0}, "reference_band_gap_eV": 1.19, "reference_energy_above_the_crystal_meV_per_atom": 172, "reference_structure": {"space_group": "P6_3/mmc", "cell": {"a": 9.467, "c": 7.028}, "sites": [["La", "2c", "1/3", "2/3", 0.25], ["La", "6h", 0.7999, 0.5998, 0.25], ["N", "2d", "1/3", "2/3", 0.75], ["S", "6g", 0.5, 0, 0], ["Cl", "6h", 0.1383, 0.2766, 0.25]]}}, "structure": {"cell": {"a": 9.456, "c": 7.032}, "sites": [["La", "2b", "1/3", "2/3", 0], ["La", "6c", 0.2011, 0.7989, 0.4583], ["N", "2b", "1/3", "2/3", 0.3443], ["S", "6c", 0.4685, 0.5315, 0.7392], ["Cl", "6c", 0.1312, 0.8688, 0.0673]], "relaxed_in": "r²SCAN", "starting_structure": "a calculated one from the Materials Project"}, "ground_state": {"method": "r²SCAN", "program": "dft", "energy_above_hull_meV_per_atom": 0, "magnetic_order": "none"}, "notes_on_the_results": {"notes": ["The polarisation is given as this route's and not as the crystal's, since the route carries so little charge for its barrier that a field is unlikely to drive it.", "No switching field is given, since the polarisation, as interpolated over 4 even steps, grows only slowly along part of the path, or falls there.", "The path has a gap at every point that was calculated.", "The search went on to far references, which take a large shear, or a shift of over 1.2 Å for some atom or 0.56 Å as a root mean square. Their paths' values are printed only for comparison, since a real crystal may well not switch by so long a route.", "A far one, in space group P6_322, lies 483 meV per atom above the crystal. Its unrelaxed path's barrier is 483 meV per atom, and it carries 89.6 μC/cm²."]}, "run_times": {"this_property": ["r²SCAN relaxation, 3 runs (22 atoms): from 10 s (3×3×3 k-mesh, 2 steps) to 23 s (36 k-points, 8 steps) on 16 vCPUs (AMD EPYC), summing to 46 s.", "r²SCAN single point, 2 runs (22 atoms): 25 s (96 k-points) and 28 s (80 k-points) on 4 vCPUs (AMD EPYC).", "r²SCAN single point with band energies, 2 runs (22 atoms): 18 s (36 k-points, bands at 40 k-points) and 21 s (3×3×3 k-mesh, bands at 24 k-points) on 16 vCPUs (AMD EPYC).", "r²SCAN single point with band energies, 2 runs (22 atoms, bands at 3 k-points): 14 s (36 k-points) and 32 s (3×3×3 k-mesh) on 4 vCPUs (AMD EPYC).", "r²SCAN single point with Berry-phase polarisation, 11 runs (22 atoms, 80 k-points): 22 to 34 s each on 4 vCPUs (AMD EPYC), summing to 5.5 min.", "r²SCAN single point with Berry-phase polarisation, 6 runs (22 atoms, 80 k-points): 8 to 16 s each on 16 vCPUs (AMD EPYC), summing to 82 s.", "The learned potential PET-OMat, screening of polarisation-switching paths (22 atoms, 2 paths): 22 s on 4 vCPUs (AMD EPYC).", "Together these used 74 vCPU-minutes."]}}